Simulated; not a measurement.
{"series": "Core levels after adsorption of SiH3Cl on hydroxylated amorphous oxides", "what_changes": "the oxide", "about": "These values are gathered from the members' own records, and the series may have further members that aren't given here. A pair of members is compared in the methods that have both. The methods disagree on it if two put it in opposite orders, each by more than any stated margin, and it's otherwise too close to tell if one is within that margin. Signs are counted likewise. A percentage is null where the mean size is within the margin. Agreement between methods doesn't show that they're right.", "quantities": [{"quantity": "Si 2p3/2 binding energy from the clean face's vacuum level, in eV", "methods_and_checks": ["Plane-wave PAW DFT in VASP 6.6.1, as the difference of total energies with and without a core hole, corrected on a surface for the hole's periodic images. Each functional takes the same structure, which r²SCAN+rVV10 in our DFT code relaxed, mostly from a learned potential's proposal. Each element's binding energies are tied to one measured line, so the functionals' agreement on their size shows little, and it's their changes between members that test them. The runs have a frozen core, and on our test molecules r²SCAN's 2p shifts of Al, Si, P and S were on average 6 to 7% larger than all-electron PySCF's, by up to 0.6 eV, and some metals' were off by as large a share or more. A small shift whose initial- and final-state parts nearly cancel can be off by a larger one. A member with unlike atoms of an element gives the sort that its note names. Unless the quantity names an element, that atom can be of another element from one member to the next, as the one that binds comes first. Outside metals each face has its own zero, its vacuum level, so a change of binding energy between faces includes that of their potentials, and spectra wouldn't show it as it stands. Members can differ in their site and coverage, and their own records have the known errors."], "members": [{"member": "amorphous Al₂O₃ with 7.2 OH per nm²", "note": "2p3/2 of Si in SiH3Cl, bonded to 3 H and Cl, and to O of the surface; its sort is unchecked against measurements", "r²SCAN": 106.52, "HSE06": 106.57, "PBEsol": 106.36}, {"member": "amorphous HfO₂ with 6.7 OH per nm²", "note": "2p3/2 of Si in SiH3Cl, bonded to 3 H and Cl, and to O of the surface; its sort is unchecked against measurements", "r²SCAN": 105.7, "HSE06": 105.79, "PBEsol": 105.55}], "agreement": {"margin": 0.1, "all methods": {"on_each_member's_sign": {"agree": 2, "disagree": 0}, "on_each_pair's_order": {"agree": 1, "disagree": 0}}, "HSE06 against r²SCAN": {"on_each_member's_sign": {"agree": 2, "disagree": 0}, "on_each_pair's_order": {"agree": 1, "disagree": 0}, "mean_difference": 0.07, "mean_absolute_difference_as_percent_of_the_mean_size": 0.1, "mean_absolute_difference_in_changes_between_members_as_percent_of_their_mean_size": 4.9}, "PBEsol against r²SCAN": {"on_each_member's_sign": {"agree": 2, "disagree": 0}, "on_each_pair's_order": {"agree": 1, "disagree": 0}, "mean_difference": -0.155, "mean_absolute_difference_as_percent_of_the_mean_size": 0.1, "mean_absolute_difference_in_changes_between_members_as_percent_of_their_mean_size": 1.2}}}, {"quantity": "shift from free SiH3Cl's Si bonded to 3 H and Cl, in eV", "methods_and_checks": ["Plane-wave PAW DFT in VASP 6.6.1, as the difference of total energies with and without a core hole, corrected on a surface for the hole's periodic images. Each functional takes the same structure, which r²SCAN+rVV10 in our DFT code relaxed, mostly from a learned potential's proposal. Each element's binding energies are tied to one measured line, so the functionals' agreement on their size shows little, and it's their changes between members that test them. The runs have a frozen core, and on our test molecules r²SCAN's 2p shifts of Al, Si, P and S were on average 6 to 7% larger than all-electron PySCF's, by up to 0.6 eV, and some metals' were off by as large a share or more. A small shift whose initial- and final-state parts nearly cancel can be off by a larger one. A member with unlike atoms of an element gives the sort that its note names. Unless the quantity names an element, that atom can be of another element from one member to the next, as the one that binds comes first. Outside metals each face has its own zero, its vacuum level, so a change of binding energy between faces includes that of their potentials, and spectra wouldn't show it as it stands. Members can differ in their site and coverage, and their own records have the known errors."], "members": [{"member": "amorphous Al₂O₃ with 7.2 OH per nm²", "note": "2p3/2 of Si in SiH3Cl, bonded to 3 H and Cl, and to O of the surface; counted from free SiH3Cl's Si bonded to 3 H and Cl; its sort is unchecked against measurements", "r²SCAN": -1.53, "HSE06": -1.5, "PBEsol": -1.63}, {"member": "amorphous HfO₂ with 6.7 OH per nm²", "note": "2p3/2 of Si in SiH3Cl, bonded to 3 H and Cl, and to O of the surface; counted from free SiH3Cl's Si bonded to 3 H and Cl; its sort is unchecked against measurements", "r²SCAN": -2.35, "HSE06": -2.28, "PBEsol": -2.44}], "agreement": {"margin": 0.1, "all methods": {"on_each_member's_sign": {"agree": 2, "disagree": 0}, "on_each_pair's_order": {"agree": 1, "disagree": 0}}, "HSE06 against r²SCAN": {"on_each_member's_sign": {"agree": 2, "disagree": 0}, "on_each_pair's_order": {"agree": 1, "disagree": 0}, "mean_difference": 0.05, "mean_absolute_difference_as_percent_of_the_mean_size": 2.6, "mean_absolute_difference_in_changes_between_members_as_percent_of_their_mean_size": 4.9}, "PBEsol against r²SCAN": {"on_each_member's_sign": {"agree": 2, "disagree": 0}, "on_each_pair's_order": {"agree": 1, "disagree": 0}, "mean_difference": -0.095, "mean_absolute_difference_as_percent_of_the_mean_size": 4.9, "mean_absolute_difference_in_changes_between_members_as_percent_of_their_mean_size": 1.2}}}, {"quantity": "Cl 2p3/2 binding energy from the clean face's vacuum level, in eV", "methods_and_checks": ["Plane-wave PAW DFT in VASP 6.6.1, as the difference of total energies with and without a core hole, corrected on a surface for the hole's periodic images. Each functional takes the same structure, which r²SCAN+rVV10 in our DFT code relaxed, mostly from a learned potential's proposal. Each element's binding energies are tied to one measured line, so the functionals' agreement on their size shows little, and it's their changes between members that test them. The runs have a frozen core, and on our test molecules r²SCAN's 2p shifts of Al, Si, P and S were on average 6 to 7% larger than all-electron PySCF's, by up to 0.6 eV, and some metals' were off by as large a share or more. A small shift whose initial- and final-state parts nearly cancel can be off by a larger one. A member with unlike atoms of an element gives the sort that its note names. Unless the quantity names an element, that atom can be of another element from one member to the next, as the one that binds comes first. Outside metals each face has its own zero, its vacuum level, so a change of binding energy between faces includes that of their potentials, and spectra wouldn't show it as it stands. Members can differ in their site and coverage, and their own records have the known errors."], "members": [{"member": "amorphous Al₂O₃ with 7.2 OH per nm²", "note": "2p3/2 of Cl in SiH3Cl, bonded to Si; its sort is unchecked against measurements", "r²SCAN": 203.42, "HSE06": 203.37, "PBEsol": 203.44}, {"member": "amorphous HfO₂ with 6.7 OH per nm²", "note": "2p3/2 of Cl in SiH3Cl, bonded to Si; its sort is unchecked against measurements", "r²SCAN": 202.75, "HSE06": 202.72, "PBEsol": 202.79}], "agreement": {"margin": 0.1, "all methods": {"on_each_member's_sign": {"agree": 2, "disagree": 0}, "on_each_pair's_order": {"agree": 1, "disagree": 0}}, "HSE06 against r²SCAN": {"on_each_member's_sign": {"agree": 2, "disagree": 0}, "on_each_pair's_order": {"agree": 1, "disagree": 0}, "mean_difference": -0.04, "mean_absolute_difference_as_percent_of_the_mean_size": 0.0, "mean_absolute_difference_in_changes_between_members_as_percent_of_their_mean_size": 3.0}, "PBEsol against r²SCAN": {"on_each_member's_sign": {"agree": 2, "disagree": 0}, "on_each_pair's_order": {"agree": 1, "disagree": 0}, "mean_difference": 0.03, "mean_absolute_difference_as_percent_of_the_mean_size": 0.0, "mean_absolute_difference_in_changes_between_members_as_percent_of_their_mean_size": 3.0}}}, {"quantity": "shift from free SiH3Cl's Cl bonded to Si, in eV", "methods_and_checks": ["Plane-wave PAW DFT in VASP 6.6.1, as the difference of total energies with and without a core hole, corrected on a surface for the hole's periodic images. Each functional takes the same structure, which r²SCAN+rVV10 in our DFT code relaxed, mostly from a learned potential's proposal. Each element's binding energies are tied to one measured line, so the functionals' agreement on their size shows little, and it's their changes between members that test them. The runs have a frozen core, and on our test molecules r²SCAN's 2p shifts of Al, Si, P and S were on average 6 to 7% larger than all-electron PySCF's, by up to 0.6 eV, and some metals' were off by as large a share or more. A small shift whose initial- and final-state parts nearly cancel can be off by a larger one. A member with unlike atoms of an element gives the sort that its note names. Unless the quantity names an element, that atom can be of another element from one member to the next, as the one that binds comes first. Outside metals each face has its own zero, its vacuum level, so a change of binding energy between faces includes that of their potentials, and spectra wouldn't show it as it stands. Members can differ in their site and coverage, and their own records have the known errors."], "members": [{"member": "amorphous Al₂O₃ with 7.2 OH per nm²", "note": "2p3/2 of Cl in SiH3Cl, bonded to Si; counted from free SiH3Cl's Cl bonded to Si; its sort is unchecked against measurements", "r²SCAN": -2.84, "HSE06": -2.86, "PBEsol": -2.84}, {"member": "amorphous HfO₂ with 6.7 OH per nm²", "note": "2p3/2 of Cl in SiH3Cl, bonded to Si; counted from free SiH3Cl's Cl bonded to Si; its sort is unchecked against measurements", "r²SCAN": -3.51, "HSE06": -3.51, "PBEsol": -3.49}], "agreement": {"margin": 0.1, "all methods": {"on_each_member's_sign": {"agree": 2, "disagree": 0}, "on_each_pair's_order": {"agree": 1, "disagree": 0}}, "HSE06 against r²SCAN": {"on_each_member's_sign": {"agree": 2, "disagree": 0}, "on_each_pair's_order": {"agree": 1, "disagree": 0}, "mean_difference": -0.01, "mean_absolute_difference_as_percent_of_the_mean_size": 0.3, "mean_absolute_difference_in_changes_between_members_as_percent_of_their_mean_size": 3.0}, "PBEsol against r²SCAN": {"on_each_member's_sign": {"agree": 2, "disagree": 0}, "on_each_pair's_order": {"agree": 1, "disagree": 0}, "mean_difference": 0.01, "mean_absolute_difference_as_percent_of_the_mean_size": 0.3, "mean_absolute_difference_in_changes_between_members_as_percent_of_their_mean_size": 3.0}}}, {"quantity": "shift from the substrate's own line, of a surface atom that the species has changed, in eV", "methods_and_checks": ["Plane-wave PAW DFT in VASP 6.6.1, as the difference of total energies with and without a core hole, corrected on a surface for the hole's periodic images. Each functional takes the same structure, which r²SCAN+rVV10 in our DFT code relaxed, mostly from a learned potential's proposal. Each element's binding energies are tied to one measured line, so the functionals' agreement on their size shows little, and it's their changes between members that test them. The runs have a frozen core, and on our test molecules r²SCAN's 2p shifts of Al, Si, P and S were on average 6 to 7% larger than all-electron PySCF's, by up to 0.6 eV, and some metals' were off by as large a share or more. A small shift whose initial- and final-state parts nearly cancel can be off by a larger one. A member with unlike atoms of an element gives the sort that its note names. Unless the quantity names an element, that atom can be of another element from one member to the next, as the one that binds comes first. Outside metals each face has its own zero, its vacuum level, so a change of binding energy between faces includes that of their potentials, and spectra wouldn't show it as it stands. Members can differ in their site and coverage, and their own records have the known errors."], "members": [{"member": "amorphous Al₂O₃ with 7.2 OH per nm²", "note": "1s of surface O bonded to H and Al, and to Si of the species; its sort is unchecked against measurements", "r²SCAN": 2.12, "HSE06": 2.11, "PBEsol": 2.05}, {"member": "amorphous HfO₂ with 6.7 OH per nm²", "note": "1s of surface O bonded to 3 Hf, and to Si of the species; its sort is unchecked against measurements", "r²SCAN": 0.94, "HSE06": 0.93, "PBEsol": 0.84}], "agreement": {"margin": 0.1, "all methods": {"on_each_member's_sign": {"agree": 2, "disagree": 0}, "on_each_pair's_order": {"agree": 1, "disagree": 0}}, "HSE06 against r²SCAN": {"on_each_member's_sign": {"agree": 2, "disagree": 0}, "on_each_pair's_order": {"agree": 1, "disagree": 0}, "mean_difference": -0.01, "mean_absolute_difference_as_percent_of_the_mean_size": 0.7, "mean_absolute_difference_in_changes_between_members_as_percent_of_their_mean_size": 0.0}, "PBEsol against r²SCAN": {"on_each_member's_sign": {"agree": 2, "disagree": 0}, "on_each_pair's_order": {"agree": 1, "disagree": 0}, "mean_difference": -0.085, "mean_absolute_difference_as_percent_of_the_mean_size": 5.6, "mean_absolute_difference_in_changes_between_members_as_percent_of_their_mean_size": 2.5}}}]}